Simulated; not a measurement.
{"formula": "NH4FeCl3", "space_group": "P1", "property": "Bader charges", "method": {"name": "r²SCAN+U+rVV10 (U = 2.5 eV on Fe), with Bader's analysis of the density", "program": "our DFT code", "known_error": "In our tests on over 100 crystals, our DFT code's and VASP's mean charges of an element differed by 0.01 e in the median, and by about 0.3 e at most, in perchlorates, where our DFT code's match a calculation with all the electrons."}, "notes": ["A Bader charge is not an oxidation state: in a salt it's usually smaller, and in an alloy it also counts how the atoms share the space.", "Our own script averages the atoms' charges, and gives any maximum of the density on a bond between two like atoms of a non-metal or metalloid to those atoms.", "The remaining notes are on the crystal's structure and ground state.", "In our tests on five chlorides and bromides, the gap in r²SCAN with a U was up to 1.5 eV too narrow.", "r²SCAN+U+rVV10 can choose the wrong magnetic order, or give one to a crystal that really has none.", "With a U, an order of the d orbitals can distort a crystal far more than it really does."], "structure": {"cell": {"a": 6.003, "b": 6.937, "c": 6.94, "alpha": 60.82, "beta": 87.74, "gamma": 87.46}, "sites": [["N", "1a", 0, 0, 0], ["N", "1a", 0.4901, 0.3248, 0.3237], ["H", "1a", 0.1703, 0.9979, 0.982], ["H", "1a", 0.3677, 0.2325, 0.4324], ["H", "1a", 0.4678, 0.3361, 0.1717], ["H", "1a", 0.4871, 0.4799, 0.3094], ["H", "1a", 0.6417, 0.2474, 0.3822], ["H", "1a", 0.9367, 0.1361, 0.8641], ["H", "1a", 0.9425, 0.8576, 0.0105], ["H", "1a", 0.9587, 0.0079, 0.1417], ["Fe", "1a", 0.2196, 0.6602, 0.6626], ["Fe", "1a", 0.7195, 0.6625, 0.6608], ["Cl", "1a", 0.4412, 0.848, 0.7998], ["Cl", "1a", 0.4802, 0.332, 0.8479], ["Cl", "1a", 0.4883, 0.7978, 0.3353], ["Cl", "1a", 0.9487, 0.5296, 0.9854], ["Cl", "1a", 0.9578, 0.9948, 0.4738], ["Cl", "1a", 0.9966, 0.4769, 0.5206]], "relaxed_in": "r²SCAN+U+rVV10 (U = 2.5 eV on Fe)", "starting_structure": "a calculated one from the Open Quantum Materials Database"}, "values": {"mean_charges_e": {"N": -1.14, "H": 0.49, "Fe": 1.34, "Cl": -0.73}, "mean_basin_volumes_Å3": {"N": 15.7, "H": 3.0, "Fe": 10.5, "Cl": 29.2}}, "ground_state": {"method": "r²SCAN+U+rVV10", "program": "our DFT code", "energy_above_hull_meV_per_atom": 0, "magnetic_order": "antiferromagnetic"}, "notes_on_the_results": {"notes": ["The remaining notes are on the crystal's structure and ground state.", "The crystal's relaxation began in space group P6_3 with 18 atoms in the primitive cell, and didn't keep that symmetry."]}, "run_times": {"this_property": ["Our DFT code, r²SCAN+U+rVV10 single point with Bader charges (36 atoms, 90 k-points, spin-polarised): 2.8 min on 16 vCPUs (Intel Xeon)."]}}